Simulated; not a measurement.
{"formula": "Rb2Ho2PaSe6", "space_group": "C2/m", "property": "relaxed structure and formation energy", "method": {"name": "r²SCAN+rVV10", "program": "Our DFT code, and our DFT code for spin–orbit coupling", "known_error": "On compounds of Pa to Cm in our tests, with or without rVV10, it missed over 50 measured formation enthalpies by 0.07 to 0.08 eV per atom and 147 volumes by 2.2% on average. Its competing phases and elements may have used any of our builds. Put on one zero, their energies agreed within 0.13 meV per atom in nine of ten, but about one magnetic run in fifty ended in another state."}, "notes": ["A learned potential took the relaxation's first steps, and DFT finished it. No distortion of lower symmetry was looked for, except any that an order of spins or orbitals brings, so the crystal may be unstable against one.", "The values with spin–orbit coupling rest on a further run, with no atom moved and the spins started along c. All the others leave it out. With Pa to Cm we haven't tested the coupling's effect on the formation energy against measurement, and it can differ much between functionals and between programs.", "The hull is built from a list of measured and predicted phases of these elements, in the same method. Most of those were relaxed by a learned potential and then loosely by DFT, which in a few left the potential's cell as it was.", "A label such as Se1 counts that element's sites, in the structure's order.", "Our list of phases has no other structure of this formula, so none was compared.", "Few compounds of Pa have been made, so a missing competing phase is likelier than usual.", "Ho is calculated as trivalent, with its 4f electrons held in the core, so their moment and levels are left out. Its PAW file is pslibrary's, regenerated with an added f projector that was set by agreement with VASP.", "A partly filled 5f shell has several states in r²SCAN, and a calculation can end in one that is up to 0.1 eV per atom above the lowest, with another gap and another ranking of the magnetic orders.", "The moments on protactinium are the spins alone, without the orbital moment, which opposes the spin and is usually as large or larger. The real moments on protactinium, and their order, may be quite different, or they may vanish.", "Protactinium has no stable isotope, so this crystal is radioactive.", "With spin–orbit coupling a gap in r²SCAN+rVV10 is usually too narrow, so it needn't be nearer the real one than the gap without.", "r²SCAN+rVV10 can choose the wrong magnetic order, or give one to a crystal that really has none."], "caution": "Some of these results are doubtful; see the notes after them.", "values": {"formation_energy_eV_per_atom": -1.923, "energy_above_hull_meV_per_atom": 2, "band_gap_eV": 0.8, "gap_is_direct": false, "least_direct_gap_eV": 0.82, "density_g_per_cm3": 5.58, "volume_Å3_per_atom": 32.64, "magnetic_order_without_4f_moments": "ferromagnetic", "kind_of_order_is_decided_in_this_method": false, "net_moment_without_4f_moments_μB_per_formula_unit": 1.0, "formation_energy_with_spin_orbit_eV_per_atom": -1.921, "band_gap_with_spin_orbit_eV": 0.65, "dimensions_of_bonding": 3, "is_polar": false, "nearest_neighbours_Å": {"Ho–Se": 2.85, "Pa–Se": 2.87, "Rb–Se": 3.42}, "neighbours": {"Rb": "6 Se (2 at 3.42 and 4 at 3.44 Å)", "Ho": "6 Se (4 at 2.85 and 2 at 2.86 Å) [HoSe₆ octahedron, angles 87 to 93°]", "Pa": "6 Se at 2.87 Å [PaSe₆ octahedron, angles 87 to 93°]", "Se1": "2 Ho at 2.85 Å, 1 Pa at 2.87 Å and 2 Rb at 3.44 Å", "Se2": "2 Ho at 2.85 and 2.86 Å, 1 Pa at 2.87 Å and 2 Rb at 3.42 and 3.44 Å"}, "lowest_mixture_of_other_formulas": [{"formula": "RbHoSe2", "space_group": "R-3m", "share_of_atoms": 0.727, "formation_energy_eV_per_atom": -2.033, "structure_is_from": "the Materials Project"}, {"formula": "PaSe2", "space_group": "Pnma", "share_of_atoms": 0.273, "formation_energy_eV_per_atom": -1.637, "structure_is_by_analogy": true}], "energy_above_that_mixture_meV_per_atom": 2}, "structure": {"cell": {"a": 7.173, "b": 12.44, "c": 8.399, "beta": 106.62}, "sites": [["Rb", "4g", 0, 0.167, 0], ["Ho", "4h", 0, 0.3334, 0.5], ["Pa", "2c", 0, 0, 0.5], ["Se", "4i", 0.27, 0, 0.3056], ["Se", "8j", 0.2323, 0.1671, 0.6944]], "relaxed_in": "r²SCAN+rVV10", "before_relaxation": {"source": "a calculated one from the Alexandria database", "space_group": "C2/m", "cell": {"a": 7.24, "b": 12.534, "c": 8.564, "beta": 106.55}, "sites": [["Rb", "4g", 0, 0.1676, 0], ["Ho", "4h", 0, 0.3333, 0.5], ["Pa", "2c", 0, 0, 0.5], ["Se", "4i", 0.2678, 0, 0.3088], ["Se", "8j", 0.2304, 0.1662, 0.6915]]}}, "notes_on_the_results": {"notes": ["Through its 6 Se, Ho shares edges with 3 Ho and 3 Pa. Through its 6 Se, Pa shares edges with 6 Ho. That count leaves out Rb.", "The formation energy is relative to bcc Rb, hcp Ho (with weak ferromagnetic 5d moments in r²SCAN+rVV10; another order or stacking of that metal may lie slightly lower), tetragonal Pa and trigonal Se.", "Formation energies here have false steps from one lanthanide to the next. The energy above the hull mostly cancels these steps. These calculations overstate the lanthanides' contraction. In our r²SCAN tests against measured cells, insulators' volumes were typically 2% too large with Pr or Nd and 1 to 2% too small with Dy to Tm, against 0.5% too large with Y, La or Lu.", "The magnetic order is undecided, since the lowest states are too close to rank with confidence.", "The band gap is indirect, from Γ to the zone-boundary point k = (0.5, 0.5, −0.5). Both edges of the gap belong to the majority spin. The least direct gap within one spin lies at the zone-boundary point k = (0, 1, 0). r²SCAN puts the filled 5f levels of protactinium too high and the empty ones too low, so the real gap may be much wider than r²SCAN's. Here k is in the reciprocal axes of the conventional cell.", "The earlier builds can't add it with PAW files that hold 4f electrons in the core. The runs started from the ground state's moments, but not from its filling of the f orbitals, and may have ended in another. The two runs' gaps are 0.71 eV with the coupling and 0.86 eV without it, and the gap that is given adds that change to the ground state's own. The run with the coupling was started afresh, and also from the state without it. The starts ended within 0.1 meV per atom of each other, and the first is given."]}, "run_times": {"relaxation_and_ground_state": ["The learned potential PET-OMat, first guess at the structure, which DFT may not use (11 atoms): 10 s on 4 vCPUs (AMD EPYC).", "Our DFT code, r²SCAN+rVV10 single point, 2 runs (11 atoms): 17 s (48 k-points, light settings) and 38 s (24 k-points, spin-polarised) on 4 vCPUs (Intel Xeon).", "Our DFT code, r²SCAN+rVV10 single point, 10 runs (spin-polarised): from 9 s (11 atoms, 48 k-points, light settings) to 55 s (22 atoms, 54 k-points) on 16 vCPUs (Intel Xeon), summing to 4.6 min.", "Our DFT code, r²SCAN+rVV10 relaxation (11 atoms, 48 k-points, spin-polarised, 5 steps): 21 s on 16 vCPUs (AMD EPYC).", "Our DFT code, r²SCAN+rVV10 single point with band energies, 2 runs (11 atoms, 108 k-points, spin-polarised): 24 s (bands at 17 k-points) and 57 s (bands at 130 k-points) on 16 vCPUs (Intel Xeon).", "Our DFT code, r²SCAN+rVV10 single point with band energies (11 atoms, 40 k-points, bands at 14 k-points, spin-polarised): 35 s on 16 vCPUs (Intel Xeon).", "Our DFT code, r²SCAN+rVV10+SOC single point with band energies, 2 runs (11 atoms, 40 k-points, bands at 14 k-points, with a search for the band edges over many further k-points): 66 s and 68 s (after an SCF without the coupling) on 16 vCPUs (Intel Xeon).", "Together these used 2.5 vCPU-hours."]}}